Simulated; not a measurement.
{"formula": "TlI", "space_group": "Fm-3m", "property": "Bader charges", "method": {"name": "r²SCAN+rVV10, with Bader's analysis of the density", "program": "our DFT code", "known_error": "In our tests on over 100 crystals, our DFT code's and VASP's mean charges of an element differed by 0.01 e in the median, and by about 0.3 e at most, in perchlorates, where our DFT code's match a calculation with all the electrons."}, "notes": ["A Bader charge is not an oxidation state: in a salt it's usually smaller, and in an alloy it also counts how the atoms share the space.", "Our own script averages the atoms' charges, and gives any maximum of the density on a bond between two like atoms of a non-metal or metalloid to those atoms.", "The values leave out spin–orbit coupling.", "The remaining notes are on the crystal's structure and ground state.", "A real form can lie above another if it is made at high pressure or temperature. DFT can also misrank two forms, as r²SCAN puts rutile above anatase, and hcp Co above bcc.", "Without spin–orbit coupling, the gap in r²SCAN+rVV10 of a halide of Tl or Pb is typically about 10% too narrow.", "With spin–orbit coupling a gap in r²SCAN+rVV10 is usually too narrow, so it needn't be nearer the real one than the gap without."], "values": {"mean_charges_e": {"Tl": 0.59, "I": -0.59}, "mean_basin_volumes_Å3": {"Tl": 33.8, "I": 50.3}}, "structure": {"cell": {"a": 6.953}, "sites": [["Tl", "4a", 0, 0, 0], ["I", "4b", 0.5, 0.5, 0.5]], "relaxed_in": "r²SCAN+rVV10", "starting_structure": "a calculated one from the Materials Project"}, "ground_state": {"method": "r²SCAN+rVV10", "program": "our DFT code", "energy_above_hull_meV_per_atom": 20, "magnetic_order": "none"}, "notes_on_the_results": {"notes": ["The remaining notes are on the crystal's structure and ground state.", "The crystal lies 20 meV per atom above another structure of this formula, a measured one (COD 9008981) in space group Cmcm."]}, "run_times": {"this_property": ["Our DFT code, r²SCAN+rVV10 single point with Bader charges (2 atoms, 432 k-points): 6 s on 4 vCPUs (AMD EPYC)."]}}